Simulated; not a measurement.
{"formula": "La6FeIn2", "space_group": "I4/mmm", "property": "Bader charges", "method": {"name": "r²SCAN, with Bader's analysis of the density", "program": "our DFT code", "known_error": "In our tests on over 100 crystals, our DFT code's and VASP's mean charges of an element differed by 0.01 e in the median, and by about 0.3 e at most, in perchlorates, where our DFT code's match a calculation with all the electrons."}, "notes": ["Sites are numbered by element in the order of the structure's list, and are given only where an element's atoms differ by 0.05 e or more.", "A Bader charge is not an oxidation state: in a salt it's usually smaller, and in an alloy it also counts how the atoms share the space.", "Our own script averages the atoms' charges, and gives any maximum of the density on a bond between two like atoms of a non-metal or metalloid to those atoms.", "Electrons between the atoms, as in an electride, count as an atom's unless the density has a maximum there.", "The remaining notes are on the crystal's structure and ground state.", "r²SCAN puts the magnetic metals Cr, Fe and Co too low in energy beside many of their compounds, so one that has been made can seem unstable, most of all where that element is among its competing phases."], "values": {"mean_charges_e": {"La": 0.84, "Fe": -1.37, "In": -1.82}, "charges_of_unlike_sites_e": {"La1": 0.97, "La2": 0.77}, "mean_basin_volumes_Å3": {"La": 28.8, "Fe": 19.6, "In": 46.2}}, "structure": {"cell": {"a": 7.333, "c": 10.588}, "sites": [["La", "4e", 0, 0, 0.2674], ["La", "8h", 0.2418, 0.2418, 0], ["Fe", "2a", 0, 0, 0], ["In", "4d", 0, 0.5, 0.25]], "relaxed_in": "r²SCAN", "starting_structure": "a calculated one from the Alexandria database"}, "ground_state": {"method": "r²SCAN", "program": "our DFT code", "energy_above_hull_meV_per_atom": 54, "magnetic_order": "none"}, "notes_on_the_results": {"notes": ["The remaining notes are on the crystal's structure and ground state.", "The crystal's relaxation began in space group C2/m with 9 atoms in the primitive cell, and ended within 0.03 Å of the higher symmetry of space group I4/mmm."]}, "run_times": {"this_property": ["Our DFT code, r²SCAN single point with Bader charges (9 atoms, 7×7×7 k-mesh): 38 s on 4 vCPUs (AMD EPYC)."]}}